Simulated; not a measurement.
{"formula": "YRuSn", "space_group": "P4/nmm", "property": "Bader charges", "method": {"name": "r²SCAN, with Bader's analysis of the density", "program": "our DFT code", "known_error": "In our tests on over 100 crystals, our DFT code's and VASP's mean charges of an element differed by 0.01 e in the median, and by about 0.3 e at most, in perchlorates, where our DFT code's match a calculation with all the electrons."}, "notes": ["A Bader charge is not an oxidation state: in a salt it's usually smaller, and in an alloy it also counts how the atoms share the space.", "Our own script averages the atoms' charges, and gives any maximum of the density on a bond between two like atoms of a non-metal or metalloid to those atoms.", "Electrons between the atoms, as in an electride, count as an atom's unless the density has a maximum there.", "The values leave out spin–orbit coupling."], "caution": "The crystal's structure or ground state is in some doubt; see the notes after the results.", "values": {"mean_charges_e": {"Y": 1.64, "Ru": -1.04, "Sn": -0.6}, "mean_basin_volumes_Å3": {"Y": 17.1, "Ru": 21.0, "Sn": 30.1}}, "structure": {"origin_choice": 2, "cell": {"a": 4.509, "c": 6.72}, "sites": [["Y", "2c", 0.25, 0.25, 0.2848], ["Ru", "2a", 0.75, 0.25, 0], ["Sn", "2c", 0.25, 0.25, 0.7779]], "relaxed_in": "r²SCAN", "starting_structure": "a calculated one from the Alexandria database"}, "ground_state": {"method": "r²SCAN", "program": "our DFT code", "energy_above_hull_meV_per_atom": 0, "magnetic_order": "none"}, "notes_on_the_results": {"notes": ["The remaining notes are on the crystal's structure and ground state.", "Learned potentials relaxed some other structures of this formula and put them higher, and DFT didn't calculate them, so one may still be lower."]}, "run_times": {"this_property": ["Our DFT code, r²SCAN single point with Bader charges (6 atoms, 640 k-points): 21 s on 4 vCPUs (AMD EPYC)."]}}